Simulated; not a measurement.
{"formula": "Rb2Ce3O6", "space_group": "C2/m", "property": "band gap", "method": {"name": "HSE06, without phonons or spin–orbit coupling", "program": "dft"}, "notes": ["HSE06 exaggerates a metal's splitting of the spins, and can make a half-metal of one that really has no such gap, or no moments.", "The calculation keeps the crystal's symmetry, so it could miss a gap that needs orbitals or charges to order, or atoms to pair.", "The remaining notes are on the crystal's structure and ground state.", "r²SCAN+U can choose the wrong magnetic order, or give one to a crystal that really has none."], "caution": "Some of these results are doubtful; see the notes after them.", "values": {"band_gap_eV": 0.0, "gap_of_one_spin_eV": 5.47, "sizes_of_the_largest_moments_within_atomic_spheres_μB": {"Ce": 0.63}}, "structure": {"cell": {"a": 6.286, "b": 10.877, "c": 6.919, "beta": 107.5}, "sites": [["Rb", "4g", 0, 0.1673, 0], ["Ce", "2c", 0, 0, 0.5], ["Ce", "4h", 0, 0.3345, 0.5], ["O", "4i", 0.2695, 0, 0.3342], ["O", "8j", 0.2173, 0.1712, 0.6665]], "relaxed_in": "r²SCAN+U (U = 1 eV on Ce)", "starting_structure": "a calculated one from the Alexandria database"}, "ground_state": {"method": "r²SCAN+U", "program": "dft", "energy_above_hull_meV_per_atom": 32, "band_gap_eV": 0.0, "magnetic_order": "ferromagnetic", "kind_of_order_is_decided_in_this_method": false}, "notes_on_the_results": {"notes": ["It is a half-metal in HSE06: the minority spin has a gap of 5.47 eV, with the Fermi level about 2.9 eV above the gap's lower edge.", "In r²SCAN+U it is a half-metal too.", "The remaining notes are on the crystal's structure and ground state.", "One compound that might be among its lowest competing phases, Ce₁₆O₂₇ (from the Materials Project, space group P1, with 86 atoms in its primitive cell), went uncalculated, so the energy above the hull may be too low.", "The magnetic order is undecided, since the lowest states are too close to rank with confidence.", "The crystal comes out as a metal with its U, which suits insulators: a U favours moments, and an order of charges or orbitals that would open a gap can be missed."], "on_the_method": {"known_error": "In our tests HSE06 and r²SCAN disagreed on which magnets are half-metals, as on Co₂MnSi and Co₂FeSi, and we have no test of one spin's gap against measurement."}}, "run_times": {"this_property": ["HSE06 single point with band energies, 2 runs (11 atoms, 84 k-points, bands at 9 k-points, spin-polarised): 8.8 to 12 min each on 16 vCPUs (AMD EPYC).", "PBEsol+U single point, 2 runs (11 atoms, 18 k-points, spin-polarised): 12 to 20 s each on 4 vCPUs (AMD EPYC).", "PBEsol+U search for the lowest filling of the orbitals (11 atoms, 18 k-points, spin-polarised, light settings): 30 s on 4 vCPUs (AMD EPYC).", "Together these used 5.5 vCPU-hours."]}}